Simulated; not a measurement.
{"formula": "C4H8N2O6U", "space_group": "C2/c", "property": "relaxed structure and formation energy", "method": {"name": "r²SCAN+rVV10", "program": "dft", "known_error": "On molecular and organic crystals with hydrogen in our tests, none with a Hubbard U, it put 14 formation energies 0.1 eV per atom below their measured enthalpies, and made volumes 5% too small, on average."}, "notes": ["The values with spin–orbit coupling rest on a further run, with no atom moved. All the others leave it out. With Pa to Cm we haven't tested the coupling's effect on the formation energy against measurement, and it can differ much between functionals and between programs.", "The hull is built from a list of measured and predicted phases of these elements, in the same method. Most of those were relaxed by a learned potential and then loosely by DFT, which in a few left the potential's cell as it was.", "In our tests the cohesive energies of Th to Cm missed by up to 1 eV per atom.", "The formation energy leaves out zero-point energy, which matters with so much hydrogen, and in our tests those of compounds rich in N–H bonds lay 0.06 to 0.19 eV per atom below their measured enthalpies.", "An organic compound can lie far above the hull and still keep, since its bonds change only over high barriers.", "The groups are judged by their atoms' distances, and leave out bonds to metals.", "A label such as H1 counts that element's sites, in the structure's order.", "The formation energy is relative to N₂ molecules, H₂ molecules, α-U, graphite and O₂ molecules.", "Our list of phases has no other structure of this formula, so none was compared.", "Uranium has no stable isotope, so this crystal is radioactive.", "The gap in r²SCAN+rVV10 is typically 20 to 30% too narrow, by our tests.", "With spin–orbit coupling a gap in r²SCAN+rVV10 is usually too narrow, so it needn't be nearer the real one than the gap without."], "values": {"formation_energy_eV_per_atom": -0.9, "energy_above_hull_meV_per_atom": 283, "cohesive_energy_eV_per_atom": 4.82, "band_gap_eV": 1.65, "gap_is_direct": true, "least_direct_gap_eV": 1.65, "density_g_per_cm3": 3.41, "volume_Å3_per_atom": 9.69, "magnetic_order": "none", "formation_energy_with_spin_orbit_eV_per_atom": -0.904, "band_gap_with_spin_orbit_eV": 1.46, "least_direct_gap_with_spin_orbit_eV": 1.46, "covalent_groups_of_non_metals_per_formula_unit": {"C2H4NO2": 2}, "dimensions_of_bonding": 1, "is_polar": false, "nearest_neighbours_Å": {"N–H": 1.02, "H–C": 1.09, "C–O": 1.28, "N–O": 1.35, "U–O": 1.78}, "neighbours": {"N": "1 H at 1.02 Å, 1 C at 1.31 Å and 1 O at 1.35 Å (C–N–O 119°)", "H1, H2 and H3": "1 C at 1.09 Å", "H4": "1 N at 1.02 Å, facing 1 O at 1.88 Å (N–H···O 123°)", "U": "8 O (2 at 1.78, 2 at 2.44 and 4 at 2.52 Å, the nearest two 180° apart)", "C1": "3 H at 1.09 Å and 1 C at 1.48 Å", "C2": "1 O at 1.28 Å, 1 N at 1.31 Å (O–C–N 118°) and 1 C at 1.48 Å", "O1": "1 U at 1.78 Å", "O2": "1 N at 1.35 Å and 2 U at 2.52 Å", "O3": "1 C at 1.28 Å and 1 U at 2.44 Å"}, "lowest_mixture_of_other_formulas": [{"formula": "(NH4)4UO2(CO3)3", "space_group": "C2/c", "share_of_atoms": 0.556, "formation_energy_eV_per_atom": -1.171, "structure_is_from": "the Materials Project"}, {"formula": "(NH4)2CO3·H2O", "space_group": "Pnma", "share_of_atoms": 0.135, "formation_energy_eV_per_atom": -0.855, "structure_is_from": "OQMD"}, {"formula": "C", "share_of_atoms": 0.127}, {"formula": "UO2", "space_group": "Cmce", "share_of_atoms": 0.095, "formation_energy_eV_per_atom": -3.712, "structure_is_from": "our own calculations"}, {"formula": "NH4CH2O2N", "space_group": "Ibam", "share_of_atoms": 0.087, "formation_energy_eV_per_atom": -0.731, "structure_is_from": "the Materials Project"}], "energy_above_that_mixture_meV_per_atom": 283}, "measured": ["Measured at 193 K: a = 12.839 Å, b = 7.566 Å, c = 8.930 Å and β = 103.19° (Weck et al., Dalton Transactions, 2011; COD 7015922). The relaxed volume is 3.6% smaller. In the measured cell, the relaxed fractional coordinates put every atom but H within 0.10 Å of its measured place, and every H within 0.90 Å. A measured place of H is often rough, above all where it was found with X-rays, which hardly see H and put it too near the atom that it is bonded to.", "Measured: volume 10.05 Å³/atom (193 K, diffraction)."], "structure": {"cell": {"a": 12.779, "b": 7.357, "c": 8.92, "beta": 103.95}, "sites": [["N", "8f", 0.2018, 0.0314, 0.3039], ["H", "8f", 0.0961, 0.5447, 0.1735], ["H", "8f", 0.1006, 0.3555, 0.2988], ["H", "8f", 0.1225, 0.4225, 0.8762], ["H", "8f", 0.241, 0.0939, 0.4037], ["U", "4a", 0, 0, 0], ["C", "8f", 0.1362, 0.4875, 0.2852], ["C", "8f", 0.2461, 0.0336, 0.6975], ["O", "8f", 0.0384, 0.2332, 1.0065], ["O", "8f", 0.0935, 0.0208, 0.2826], ["O", "8f", 0.1849, 0.1098, 0.5799]], "relaxed_in": "r²SCAN+rVV10", "before_relaxation": {"source": "a measured one from the Crystallography Open Database", "space_group": "C2/c", "cell": {"a": 12.839, "b": 7.566, "c": 8.93, "beta": 103.19}, "sites": [["N", "8f", 0.2005, 0.0383, 0.3014], ["H", "8f", 0.1006, 0.4277, 0.1879], ["H", "8f", 0.1161, 0.4295, 0.3708], ["H", "8f", 0.1166, 0.3888, 0.7793], ["H", "8f", 0.2394, 0.0896, 0.3838], ["U", "4a", 0, 0, 0], ["C", "8f", 0.137, 0.4862, 0.2834], ["C", "8f", 0.2456, 0.0287, 0.6979], ["O", "8f", 0.035, 0.2256, 0.9984], ["O", "8f", 0.0912, 0.028, 0.2803], ["O", "8f", 0.1845, 0.1001, 0.5788]]}}, "notes_on_the_results": {"notes": ["DFT reaches this structure both by itself and after a learned potential has taken the relaxation's first steps. No distortion of lower symmetry was looked for, except any that an order of spins or orbitals brings, so the crystal may be unstable against one.", "Through its 8 O, U shares edges with 2 U. That count leaves out N and C.", "The strongest bonds, judged by their lengths, form chains, and the shortest contact between those is H–O at 2.25 Å. Between atoms other than H it is N–O at 3.07 Å.", "No moments survive from a start with parallel spins.", "The band gap is direct, at the zone-boundary point k = (1, 0, 0). Here k is in the reciprocal axes of the conventional cell."]}, "run_times": {"relaxation_and_ground_state": ["The learned potential PET-OMat, first guess at the structure, which DFT may not use (42 atoms): 24 s on 4 vCPUs (AMD EPYC).", "r²SCAN+rVV10 single point, 2 runs (42 atoms, 24 k-points, spin-polarised): 34 to 35 s each on 16 vCPUs (AMD EPYC).", "r²SCAN+rVV10 single point (42 atoms, 18 k-points): 53 s on 4 vCPUs (AMD EPYC).", "r²SCAN+rVV10 relaxation, 6 runs (42 atoms): from 26 s (3×3×3 k-mesh, 2 steps) to 4.3 min (24 k-points, 25 steps) on 16 vCPUs, summing to 9.3 min.", "r²SCAN+rVV10 relaxation, unconverged (42 atoms, 24 k-points, 30 steps): 4.7 min on 16 vCPUs (AMD EPYC).", "r²SCAN+rVV10 single point with band energies, 2 runs (42 atoms, 3×3×3 k-mesh): 14 s (bands at 17 k-points) and 44 s (bands at 77 k-points) on 16 vCPUs.", "r²SCAN+rVV10+SOC single point with band energies, 2 runs (42 atoms, 18 k-points): 1.7 min (bands at 11 k-points) and 16 min (with a search for the band edges over many further k-points) on 16 vCPUs (AMD EPYC).", "Together these used 9.2 vCPU-hours."]}}